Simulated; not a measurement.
{"formula": "Cs3KSe4", "space_group": "Immm", "property": "effective masses", "method": {"name": "r²SCAN+rVV10 without spin–orbit coupling or phonons, as the bare bands' conductivity masses, averaged over each edge's carriers at 300 K", "program": "The DFT code and BoltzTraP2 26.3.1", "known_error": "In our tests against HSE06 with spin–orbit coupling, r²SCAN's mean masses were 8% off for the electrons of 12 semiconductors and 13% off for the holes of nine, which were mostly too light."}, "notes": ["A carrier's mass is the harmonic mean over directions.", "The distance to the next band is the least at one k-point, among the states within 0.1 eV of the edge.", "Values are capped at 50 mₑ. A heavier mass is only rough, and the interpolation's noise can make it far too light.", "Coordinates of k are in the reciprocal axes of the conventional cell."], "caution": "The crystal's structure or ground state is in some doubt; see the notes after the results.", "values": {"electron_mass_mₑ": 0.52, "electron_masses_by_direction_mₑ": {"along b": 0.2, "along a": 1.5, "along c": "over 50"}, "electron_density_of_states_mass_mₑ": 1.7, "effective_density_of_conduction_states_at_300_K_per_cm3": 5.4e+19, "conduction_bottom_at": "near k = (0, 0.5, 0)", "distance_to_the_next_conduction_band_eV": 0.34, "hole_mass_mₑ": 2.8, "hole_masses_by_direction_mₑ": {"along b": 1.8, "along c": 3.1, "along a": 5.2}, "hole_density_of_states_mass_mₑ": 3.7, "effective_density_of_valence_states_at_300_K_per_cm3": 1.8e+20, "valence_top_at": "near k = (0.17, 0, 0)", "distance_to_the_next_valence_band_eV": 0.06}, "structure": {"cell": {"a": 5.246, "b": 6.433, "c": 19.702}, "sites": [["Cs", "2a", 0, 0, 0], ["Cs", "4j", 0.5, 0, 0.2962], ["K", "2c", 0.5, 0.5, 0], ["Se", "8l", 0, 0.3143, 0.3766]], "relaxed_in": "r²SCAN+rVV10", "starting_structure": "a calculated one from the Alexandria database"}, "ground_state": {"method": "r²SCAN+rVV10", "program": "dft", "energy_above_hull_meV_per_atom": 76, "magnetic_order": "none"}, "notes_on_the_results": {"notes": ["Electrons, whose edge lies at a point near k = (0, 0.5, 0): 0.20 mₑ along b, 1.53 along a and 170 along c, with a harmonic mean of 0.52. Their density-of-states mass, with all bands and valleys, is 1.67 mₑ. At the edge's own wavevector, the next band lies 0.37 eV higher. Among the states within 0.1 eV of the edge, that vertical distance falls to about 0.34 eV.", "The remaining notes are on the crystal's structure and ground state.", "At its size, the gap in r²SCAN+rVV10 is typically 20 to 40% too narrow, by our tests, and can be under half the real one."]}, "run_times": {"this_property": ["r²SCAN+rVV10 single point with band energies, 2 runs (8 atoms, 36 k-points): 10 s (bands at 2 k-points) and 16 s (bands at 40 k-points) on 4 vCPUs (Intel Xeon).", "r²SCAN+rVV10 single point with band energies, 5 runs (8 atoms, 36 k-points): from 16 s (bands at 260 k-points) to 25 s (bands at 320 k-points) on 16 vCPUs (Intel Xeon), summing to 96 s.", "BoltzTraP2, band interpolation and Boltzmann transport (8 atoms, 6 bands, 758 irreducible k-points): 20 s on 4 vCPUs (AMD EPYC).", "Together these used 29 vCPU-minutes."]}}